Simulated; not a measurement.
{"formula": "Sr2GeTe2S2", "space_group": "P2_1/m", "property": "lattice thermal conductivity", "of": {"temperature_K": 300}, "method": {"name": "the phonons' Boltzmann equation with three-phonon, four-phonon and isotope scattering, and wave-like tunnelling between branches, on forces from r²SCAN+rVV10", "program": "The DFT code, phono3py 4.13 and FourPhonon 1.3, with our own scripts for the force constants", "known_error": "In our test of r²SCAN near 300 K on 7 crystals with such strongly damped phonons, it was typically a factor of 1.4 from the measured value, and mostly too low."}, "notes": ["The crystal is taken as perfectly ordered, and any mixing of its elements on one kind of site, as in a solid solution, would usually lower the conductivity, and greatly if their masses differ widely.", "The conductivity is a mean over directions, for the perfect lattice as it is at 0 K, whether or not that survives to this temperature.", "The force constants were fitted to the forces in 100 randomly displaced supercells, with Born charges found by perturbation theory with r²SCAN.", "The strongest bonds set the cubic forces' share, which says little of a loosely held atom.", "The carriers' medians are weighted by the heat that each mode carries, and that of the free path needn't be the product of the other two. These medians follow whichever modes still carry the heat, so more scattering can raise them.", "Branches are counted from the lowest at each wavevector.", "The phonons' mesh has 567 wavevectors, and a listed mode's share of the heat is that of all its equivalent wavevectors together. The modes nearest Γ also stand for the longer waves that the mesh misses, so their shares, and those of the lowest frequencies, depend on the mesh. The four-phonon rates are sampled at random, so the lifetime and share of a mode that is scattered mostly that way can be far off.", "Tunnelling between branches is in the conductivity, and is left out of the shares of the heat and of the medians.", "An element's sites are numbered in the order in which the structure lists them.", "Wavevectors q are in the reciprocal axes of the conventional cell.", "The values leave out spin–orbit coupling.", "The remaining notes are on the crystal's structure and ground state.", "Without spin–orbit coupling, a narrow gap in r²SCAN+rVV10 of a compound of Sb, Te, Hg or Tl can be too wide as well as too narrow."], "caution": "Some of these results are doubtful; see the notes after them.", "values": {"conductivity_W_per_m_K": 0.68, "conductivity_by_axis_W_per_m_K": {"a": 0.68, "b": 0.59, "c": 0.76}, "isotopically_pure_conductivity_W_per_m_K": 0.68, "conductivity_in_100_nm_grains_W_per_m_K": 0.55, "conductivity_by_axis_within_one_100_nm_grain_W_per_m_K": {"a": 0.51, "b": 0.54, "c": 0.62}, "frequency_below_which_heat_is_carried_in_100_nm_grains_cm-1": {"50%": 38, "90%": 128}, "percent_of_heat_by_the_lowest_three_branches_in_100_nm_grains": 52, "lattice_thermal_diffusivity_mm2_per_s": 0.5, "isochoric_heat_capacity_MJ_per_m3_K": 1.36, "heat_carriers": {"median_free_path_nm": 12, "median_speed_km_per_s": 1.8, "median_lifetime_ps": 5.8, "percent_of_heat_capacity_that_carries_half_the_heat": 0.52}, "frequency_below_which_heat_is_carried_cm-1": {"50%": 27, "90%": 117}, "percent_of_heat_by_frequency_cm-1": {"0 to 20": 34, "20 to 40": 28, "40 to 60": 14, "60 to 80": 6, "80 to 100": 4, "100 to 120": 4, "120 to 140": 3, "140 to 160": 0, "160 to 180": 1, "180 to 200": 1, "over 200": 4}, "percent_of_heat_by_branch": {"1": 21, "2": 21, "3": 20, "4": 3, "5": 3, "6": 3, "7 to 42": 29}, "modes_that_carry_the_most_heat": [{"branch": 3, "at": "q = (1/9, 0, 0)", "equivalent_wavevectors": 2, "frequency_cm-1": 18, "speed_km_per_s": 3.3, "lifetime_ps": 56, "percent_of_heat": 7.2}, {"branch": 1, "at": "q = (1/9, 0, −1/7)", "equivalent_wavevectors": 2, "frequency_cm-1": 12, "speed_km_per_s": 2.1, "lifetime_ps": 60, "percent_of_heat": 3.4}, {"branch": 3, "at": "q = (0, 0, 1/7)", "equivalent_wavevectors": 2, "frequency_cm-1": 22, "speed_km_per_s": 3.7, "lifetime_ps": 18, "percent_of_heat": 3.3}, {"branch": 2, "at": "q = (0, 0, 1/7)", "equivalent_wavevectors": 2, "frequency_cm-1": 13, "speed_km_per_s": 2.6, "lifetime_ps": 30, "percent_of_heat": 2.7}, {"branch": 3, "at": "q = (1/9, 0, −1/7)", "equivalent_wavevectors": 2, "frequency_cm-1": 26, "speed_km_per_s": 3.6, "lifetime_ps": 15, "percent_of_heat": 2.6}, {"branch": 1, "at": "q = (1/9, 0, 1/7)", "equivalent_wavevectors": 2, "frequency_cm-1": 15, "speed_km_per_s": 1.8, "lifetime_ps": 59, "percent_of_heat": 1.8}, {"branch": 1, "at": "q = (0, 1/9, 1/7)", "equivalent_wavevectors": 4, "frequency_cm-1": 16, "speed_km_per_s": 2.1, "lifetime_ps": 18, "percent_of_heat": 1.7}, {"branch": 3, "at": "q = (0, 1/9, 0)", "equivalent_wavevectors": 2, "frequency_cm-1": 19, "speed_km_per_s": 3.2, "lifetime_ps": 12, "percent_of_heat": 1.6}], "heat_capacity_weighted_anharmonic_linewidth_percent_of_frequency": 5.2, "cubic_forces_at_classical_thermal_displacements_percent_of_harmonic": 20, "four_phonon_percent_of_heat_carrying_phonons_scattering": 16, "tunnelling_percent_of_conductivity": 21}, "structure": {"cell": {"a": 7.213, "b": 6.843, "c": 8.517, "beta": 106.97}, "sites": [["Sr", "2e", 0.2187, 0.25, 0.0581], ["Sr", "2e", 0.19, 0.25, 0.5451], ["Ge", "2e", 0.7713, 0.25, 0.1885], ["Te", "2e", 0.6071, 0.25, 0.417], ["Te", "2e", 0.5932, 0.25, 0.882], ["S", "4f", 0.0176, 0.5025, 0.7599]], "relaxed_in": "r²SCAN+rVV10", "starting_structure": "a guess, made by putting other elements into a known structure and scaling its cell"}, "ground_state": {"method": "r²SCAN+rVV10", "program": "dft", "energy_above_hull_meV_per_atom": 17, "magnetic_order": "none"}, "notes_on_the_results": {"notes": ["The conductivity would be 23% higher without four-phonon scattering, and unchanged in the relaxation-time approximation.", "Our own correction for the longest sound waves, which phono3py's mesh samples poorly, gives 13% of the conductivity.", "The grains' walls are taken to scatter every phonon. The conductivity in grains includes 0.14 W/(m K) of tunnelling, which was calculated again with the walls' scattering added to the modes' widths. The values by axis within one grain include tunnelling.", "Tunnelling isn't calculated again for the mean values without four-phonon scattering and with one isotope of each element, but is held at 0.14 W/(m K).", "By the fitted force constants, the lowest optical mode at Γ is 37 cm⁻¹, moving the atoms mostly along b, with 70% of its kinetic energy on Te (69% on Te2) and 23% on Sr (20% on Sr2); and the lowest mode of the waves that double the cell, at q = (0, 0, 1/2), is 28 cm⁻¹, moving the atoms mostly along b, with 87% of its kinetic energy on Te (74% on Te2 and 13% on Te1). Under 40 cm⁻¹ the fit can be off by tens of cm⁻¹, and can hide a weak instability. A mode can be low because its atoms are heavy, so these shares needn't show which atom is held most loosely.", "At 300 K its phonons are strongly damped. Heat then also shifts their frequencies, which is left out, and can change the value by a third or more.", "A separate calculation of its harmonic spectrum, by frozen waves, found no imaginary mode at its own wavevectors."]}, "run_times": {"this_property": ["Drawing of randomly displaced supercells: 2 s on 4 vCPUs (AMD EPYC).", "r²SCAN+rVV10 single point, 104 runs: from 8 s (56 atoms, 4 k-points) to 46 s (70 atoms, 12 k-points) on 16 vCPUs (AMD EPYC), summing to 33 min.", "r²SCAN DFPT permittivity and Born charges with their ground state (14 atoms, 60 k-points, 352-point k-mesh for the density and further k-points of its own for the field's response): 4.0 min on 16 vCPUs (AMD EPYC).", "phono3py and FourPhonon, phonon Boltzmann transport with three-phonon scattering and randomly sampled four-phonon processes, after a fit of force constants to given forces (14 atoms, 567 three-phonon q-points): 6.5 min on 16 vCPUs (AMD EPYC).", "Together these used 11 vCPU-hours."]}}